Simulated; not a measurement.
{"formula": "SrHfTe3", "space_group": "Pnma", "property": "electric field gradients and quadrupole couplings", "method": {"name": "r²SCAN+rVV10", "program": "dft", "known_error": "These runs use's own PAW data, which differ from the ground state's."}, "notes": ["The gradients are for atoms at rest. Vzz is the tensor's principal value of largest size. A coupling is the size of eQVzz/h, for the isotope's tabulated quadrupole moment Q (Stone, IAEA, INDC(NDS)-0833, 2021). A site's number counts its element's sites in the structure's order.", "Spin–orbit coupling is left out, which can move the gradients at and beside Hf and Te. In our tests it moved some heavy elements' by next to nothing, and Bi's in Bi₂Se₃ by over half.", "The remaining notes are on the crystal's structure and ground state.", "The ground state's band edges weren't searched for again with spin–orbit coupling, so its gap with that may be too wide. The ground state's two gaps alone don't show whether spin–orbit coupling has inverted the bands."], "caution": "Some of these results are doubtful; see the notes after them.", "structure": {"cell": {"a": 9.683, "b": 4.201, "c": 15.567}, "sites": [["Sr", "4c", 0.0547, 0.25, 0.1772], ["Hf", "4c", 0.3327, 0.25, 0.9451], ["Te", "4c", 0.2136, 0.25, 0.7811], ["Te", "4c", 0.3415, 0.25, 0.5125], ["Te", "4c", 0.4795, 0.25, 0.1085]], "relaxed_in": "r²SCAN+rVV10", "starting_structure": "a calculated one from the Alexandria database"}, "values": {"sites": {"Sr": {"Vzz_1e21_V_per_m2": 0.43, "asymmetry": 0.88, "isotope": "87Sr", "quadrupole_coupling_size_MHz": 3.17, "highest_NQR_line_MHz": 0.494}, "Hf": {"Vzz_1e21_V_per_m2": -8.22, "asymmetry": 0.02, "Vzz_axis": "at 20° to its shortest bond (to Te)", "isotope": "177Hf", "quadrupole_coupling_size_MHz": 670, "highest_NQR_line_MHz": 143}, "Te1": {"Vzz_1e21_V_per_m2": 7.9, "asymmetry": 0.86}, "Te2": {"Vzz_1e21_V_per_m2": 7.16, "asymmetry": 0.89}, "Te3": {"Vzz_1e21_V_per_m2": 4.72, "asymmetry": 0.52}}}, "ground_state": {"method": "r²SCAN+rVV10", "program": "dft", "energy_above_hull_meV_per_atom": 55, "magnetic_order": "none"}, "notes_on_the_results": {"notes": ["Among the atoms of Hf, Vzz lies along 2 different directions.", "At Sr, Te1, Te2 and Te3, a coarser mesh of k-points may change the gradient by up to a quarter, or by 0.04 × 10²¹ V/m² where it is small.", "Where the asymmetry is near 1, Vzz's sign and axis say little.", "The remaining notes are on the crystal's structure and ground state.", "The ground state's bands, in r²SCAN+rVV10, touch or overlap only slightly, and that functional can close a real gap."]}, "run_times": {"this_property": ["r²SCAN+rVV10 single point with electric field gradients (20 atoms, 300 k-points): 73 s on 16 vCPUs (Intel Xeon).", "r²SCAN+rVV10 single point with electric field gradients on a coarser k-mesh as a check (20 atoms, 144 k-points): 1.8 min on 4 vCPUs (Intel Xeon).", "Together these used 27 vCPU-minutes."]}}